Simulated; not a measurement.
{"formula": "Bi6Cu3S10I", "space_group": "Pnma", "property": "relaxed structure and ground state", "method": {"name": "RPBE", "program": "dft", "in_general": "The crystal is relaxed with density functional theory in a plane-wave PAW code, using RPBE, a GGA functional, with spin. DFT starts from a learned potential's guess (PET-MAD or PET-OMat) where that lies near the starting structure, and from the starting structure too where the guess goes far. A few collinear magnetic orders are tried wherever a moment survives, and the relaxation keeps the starting symmetry unless such an order lowers it. All this is at 0 K, for perfectly ordered crystals, without zero-point energy, spin–orbit coupling, a Hubbard U or long-range dispersion forces.", "caveats": ["Spin–orbit coupling, which is left out, may narrow or close this gap. In our tests on 266 insulators with bismuth, pooled over methods from PBE and r²SCAN to hybrids and G₀W₀, it took 0.45 eV off the gap in the median, and up to 1.7."]}, "values": {"volume_Å3_per_atom": 26.05, "density_g_per_cm3": 6.03, "formation_energy_eV_per_atom": -0.263, "band_gap_eV": 0.54, "least_direct_gap_eV": 0.54, "magnetic_order": "none"}, "structure": {"cell": {"a": 18.164, "b": 4.084, "c": 28.095}, "sites": [["Bi", "4c", 0.0155, 0.25, 0.1477], ["Bi", "4c", 0.1385, 0.25, 0.7437], ["Bi", "4c", 0.2366, 0.25, 0.3421], ["Bi", "4c", 0.3432, 0.25, 0.0736], ["Bi", "4c", 0.4041, 0.25, 0.5088], ["Bi", "4c", 0.4557, 0.25, 0.9386], ["Cu", "4c", 0.0466, 0.25, 0.3114], ["Cu", "4c", 0.3167, 0.25, 0.615], ["Cu", "4c", 0.3432, 0.25, 0.7506], ["S", "4c", 0.033, 0.25, 0.9485], ["S", "4c", 0.0799, 0.25, 0.5117], ["S", "4c", 0.1306, 0.25, 0.0796], ["S", "4c", 0.1557, 0.25, 0.8367], ["S", "4c", 0.1957, 0.25, 0.6314], ["S", "4c", 0.2376, 0.25, 0.2487], ["S", "4c", 0.3832, 0.25, 0.8287], ["S", "4c", 0.4001, 0.25, 0.6784], ["S", "4c", 0.4656, 0.25, 0.2524], ["S", "4c", 0.4792, 0.25, 0.1141], ["I", "4c", 0.2531, 0.25, 0.9568]], "relaxed_in": "RPBE", "starting_structure": "a measured one from the Crystallography Open Database", "before_relaxation": {"space_group": "Pnma", "cell": {"a": 17.476, "b": 4.008, "c": 27.391}, "sites": [["Bi", "4c", 0.0088, 0.25, 0.1457], ["Bi", "4c", 0.136, 0.25, 0.7421], ["Bi", "4c", 0.2433, 0.25, 0.345], ["Bi", "4c", 0.336, 0.25, 0.0738], ["Bi", "4c", 0.3998, 0.25, 0.5067], ["Bi", "4c", 0.4566, 0.25, 0.9375], ["Cu", "4c", 0.0509, 0.25, 0.3115], ["Cu", "4c", 0.3174, 0.25, 0.6191], ["Cu", "4c", 0.3503, 0.25, 0.7523], ["S", "4c", 0.0297, 0.25, 0.9464], ["S", "4c", 0.0836, 0.25, 0.5116], ["S", "4c", 0.1372, 0.25, 0.0764], ["S", "4c", 0.1425, 0.25, 0.8371], ["S", "4c", 0.1929, 0.25, 0.635], ["S", "4c", 0.24, 0.25, 0.2498], ["S", "4c", 0.3757, 0.25, 0.834], ["S", "4c", 0.4068, 0.25, 0.679], ["S", "4c", 0.4705, 0.25, 0.2522], ["S", "4c", 0.4746, 0.25, 0.1147], ["I", "4c", 0.2506, 0.25, 0.9546]]}}, "measured": ["Measured at an unlisted temperature: a = 17.476 Å, b = 4.008 Å and c = 27.391 Å (Liang et al., Journal of Solid State Chemistry, 2015; COD 1561613). The relaxed volume is 8.6% larger. In the measured cell, the relaxed fractional coordinates put every atom within 0.24 Å of its measured place."], "notes_on_the_results": {"notes": ["Relaxed Bi₆Cu₃S₁₀I: space group Pnma, 80 atoms in the primitive cell, 26.05 Å³ per atom, 6.03 g/cm³", "Neighbours: Bi1 has 4 S (2 at 2.70, 1 at 2.84 and 1 at 2.95 Å) [BiS₄, all to one side, with angles of 78, 83, 99 and 150°; 2 more S at 3.50 Å]. Bi2 has 6 S at 2.63 to 3.32 Å [BiS₆ octahedron, uneven bonds, angles 79 to 107°]. Bi3 has 5 S (1 at 2.62, 2 at 2.83 and 2 at 3.01 Å), 3 Cu (1 at 3.56 and 2 at 3.59 Å) and 2 I at 3.82 Å. Bi4 has 5 S (2 at 2.70, 1 at 2.72 and 2 at 3.02 Å) and 1 I at 3.67 Å. Bi5 has 5 S (1 at 2.63, 2 at 2.89 and 2 at 2.92 Å), 1 Cu at 3.38 Å and 2 I at 3.80 Å. Bi6 has 6 S (5 at 2.65 to 2.97 and 1 at 3.36 Å) and 1 I at 3.72 Å. Cu1 and Cu3 have 4 S at 2.28 to 2.52 Å [CuS₄, with angles of 95 to 135°]. Cu2 has 4 S (1 at 2.25, 1 at 2.34 and 2 at 2.47 Å) and 1 Bi at 3.38 Å [CuS₄, with angles of 93, 112, 118 and 119°]. S1 has 3 Bi (1 at 2.63 and 2 at 2.89 Å). S2 has 5 Bi (1 at 2.65, 2 at 2.97 and 2 at 3.02 Å). S3 has 2 Cu at 2.47 Å (112° apart) and 3 Bi (1 at 2.84 and 2 at 2.92 Å). S4 has 3 Bi (1 at 2.63 and 2 at 2.83 Å). S5 has 1 Cu at 2.25 Å and 3 Bi (2 at 2.70 and 1 at 3.32 Å). S6 has 2 Cu at 2.52 Å and 3 Bi (1 at 2.62 and 2 at 3.04 Å). S7 has 3 Cu (1 at 2.31 and 2 at 2.46 Å) and 3 Bi (2 at 3.01 and 1 at 3.36 Å). S8 has 2 Cu at 2.28 and 2.34 Å (113° apart) and 2 Bi at 2.70 Å. S9 and S10 have 1 Cu at 2.32 to 2.43 Å and 3 Bi at 2.72 to 2.95 Å. I has 6 Bi at 3.67 to 3.82 Å. The shortest Cu–Cu distance is 3.33 Å.", "Formation energy: −0.263 eV per atom, from rhombohedral Bi (space group R-3m), fcc Cu (space group Fm-3m), orthorhombic S₈ (space group Fddd) and solid I₂ (space group Cmce).", "Magnetism: no moments survive from a start with parallel spins.", "Band gap (RPBE): 0.54 eV, direct, at Γ. Spin–orbit coupling, which is left out, may narrow or close this gap. In our tests on 266 insulators with bismuth, pooled over methods from PBE and r²SCAN to hybrids and G₀W₀, it took 0.45 eV off the gap in the median, and up to 1.7."]}, "run_times": {"this_calculation": ["The learned potential PET-MAD, first guess at the structure, which DFT may not use (80 atoms): 14 s on 4 vCPUs (AMD EPYC).", "RPBE single point, 2 runs (80 atoms): 80 s (8 k-points, spin-polarised) and 1.7 min (48 k-points) on 16 vCPUs.", "RPBE relaxation, 2 runs (80 atoms): 60 s (24 k-points, 2 steps) and 3.6 min (12 k-points, 14 steps) on 16 vCPUs (AMD EPYC).", "RPBE single point with band energies, 2 runs (80 atoms, 12 k-points): 51 s (bands at 11 k-points) and 2.4 min (bands at 60 k-points) on 16 vCPUs (AMD EPYC).", "Together these used 2.9 vCPU-hours."]}}